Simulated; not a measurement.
{"formula": "Sr2FeTaO6", "space_group": "P2_1/c", "property": "surface energy and band edges", "of": {"face": "(0 0 1)", "terminations": ["2 O, with FeTa at 0.20 Å beneath it as cut", "Sr2O2, with 2 O at 1.78 Å beneath it as cut"]}, "method": {"name": "r²SCAN+U (U = 2.5 eV on Fe) on a slab, with HSE06 for the band edges that are marked so", "program": "dft", "known_error": "Magnets with a gap are untested, and on ten faces of other crystals ionisation energies were on average 0.8 eV too low in r²SCAN and 0.4 eV off in HSE06, and up to 1.7 and 1.1 too low. No slab in those tests had a U."}, "notes": ["The slab was started in the crystal's magnetic order, and no other was tried at the face.", "The band edges are the crystal's own, and leave out the face's states in the gap, which either side may hold.", "The moments are sizes, for each element's outermost atoms, however deep those lie. Each is within a sphere whose radius is about 0.4 of its atom's shortest bond, so a change in that bond at the face changes the value by that alone.", "The cut breaks 25.3 Sr–O (2.61 to 3.06 Å), 3.2 Fe–O (2.02 Å) and 3.2 Ta–O (1.98 Å) bonds per nm², for the two new faces together.", "The slab's two sides differ, so its energy and stress are their means, and any pair of numbers is in the order of the terminations.", "With a U, the d or f electrons at a face may have several states, and no other was sought.", "The slab is bare and stoichiometric. A learned potential (PET-OMat) chose its cut and starting positions, from which r²SCAN+U relaxed it, with its middle held. A reconstruction may have been missed.", "The values leave out spin–orbit coupling.", "The remaining notes are on the crystal's structure and ground state.", "In our tests on oxides, the gap in r²SCAN with a U missed measured ones by 0.5 eV on average, and was about as often too wide as too narrow.", "r²SCAN+U can choose the wrong magnetic order, or give one to a crystal that really has none."], "structure": {"cell": {"a": 5.634, "b": 5.613, "c": 9.724, "beta": 125.41}, "sites": [["Sr", "4e", 0.2473, 0.0087, 0.7497], ["Fe", "2a", 0, 0, 0], ["Ta", "2d", 0.5, 0, 0.5], ["O", "4e", 0.2141, 0.2343, 0.4748], ["O", "4e", 0.2408, 0.7386, 0.4746], ["O", "4e", 0.3012, 0.0034, 0.2525]], "relaxed_in": "r²SCAN+U (U = 2.5 eV on Fe)", "starting_structure": "a calculated one from the Materials Project", "slab": {"atoms": 120, "thickness_A": 23.8, "surface_cell": {"a": 5.61, "b": 11.27, "gamma": 90.0}}}, "values": {"mean_surface_energy_J_per_m2": 1.3, "ionisation_energy_eV": [6.39, 4.0], "electron_affinity_eV": [3.71, 1.32], "ionisation_energy_hse06_eV": [7.01, 4.65], "electron_affinity_hse06_eV": [3.37, 1.01], "filled_surface_states_above_valence_top_eV": 0.72, "mean_tensile_surface_stress_averaged_over_directions_N_per_m": 2.1, "outer_atoms_move_out_from_slab_middle_A": [{"O": -0.1}, {"O": 0.02, "Sr": -0.16}], "moment_within_spheres_of_topmost_atoms_μB": [{"Fe": 3.92}, {"Fe": 3.94}], "their_moment_within_spheres_in_the_crystal_μB": [{"Fe": 4.03}, {"Fe": 4.03}]}, "ground_state": {"method": "r²SCAN+U", "program": "dft", "energy_above_hull_meV_per_atom": 0, "magnetic_order": "antiferromagnetic"}, "run_times": {"this_property": ["The learned potential PET-OMat, first guess at the structure, which DFT may not use (40 atoms): 13 s on 4 vCPUs (AMD EPYC).", "The learned potential PET-OMat, screening and relaxations of candidate slabs, 5 runs: from 98 s (at most 96 atoms, 1 face) to 7.8 min (at most 200 atoms, 9 faces) on 16 vCPUs (Intel Xeon), summing to 17 min.", "r²SCAN+U single point, 19 runs (spin-polarised): from 28 s (40 atoms, 32 k-points) to 4.4 min (120 atoms, 8 k-points, cell with vacuum) on 16 vCPUs (AMD EPYC), summing to 40 min.", "r²SCAN+U relaxation in a fixed cell, 10 runs (spin-polarised, cell with vacuum): from 1.8 min (80 atoms, 4 k-points, 7 steps) to 6.9 min (120 atoms, 6 k-points, 9 steps) on 16 vCPUs (AMD EPYC), summing to 37 min.", "r²SCAN+U single point with band energies, 6 runs (spin-polarised): from 16 s (40 atoms, 18 k-points, bands at 1 k-point) to 10 min (120 atoms, 8 k-points, bands at 18 k-points, cell with vacuum) on 16 vCPUs (AMD EPYC), summing to 45 min.", "HSE06 single point with band energies (40 atoms, 18 k-points, bands at 2 k-points, spin-polarised): 98 s on 32 vCPUs (AMD EPYC).", "HSE06 single point, 5 runs (80 atoms, spin-polarised, cell with vacuum): from 51 min (3 k-points) to 1.7 h (4 k-points) on 32 vCPUs (AMD EPYC), summing to 6.5 h.", "Together these used 246 vCPU-hours.", "These runs were for 5 cuts of its faces together."]}}